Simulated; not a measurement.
{"formula": "Sr3As4", "space_group": "Fdd2", "property": "phonon spectrum", "method": {"name": "harmonic phonons by finite displacements in r²SCAN+rVV10", "program": "The DFT code for the forces and phonopy 4.13 for the interpolation, with our own scripts for the force constants and sums", "known_error": "In our tests of r²SCAN on insulators without moments, the highest optical frequency at Γ, without any longitudinal shift, was typically 1.3% from the measured one (91 crystals) and the entropy at 298 K 1.2% (62), with nine in ten within about 6 and 4%, but one soft polar mode was 30% too low."}, "notes": ["The force constants are from frozen waves at 5 distinct wavevectors, on a superlattice that is at least 11 Å across.", "The LO–TO splitting is from Born charges and ε∞ found by perturbation theory with r²SCAN.", "The optical frequencies at Γ are without the shift of the longitudinal modes.", "The sums over the modes are given whether or not the crystal survives to each temperature, and leave out anharmonicity and thermal expansion.", "An instability between the calculated wavevectors could be missed, as could a weak one to a uniform strain.", "The Debye temperature is that of a Debye spectrum with the same mean frequency, and can lie far from the usual one, which rests on the sound waves.", "The dispersion's lines are in the reciprocal axes of the conventional cell, and run from Γ up to the wave that doubles the primitive cell. A point with * is interpolated, which is least sure for the lowest branches, and can make a real mode imaginary. At ζ = 0 the longitudinal modes have their shift for that direction.", "Wavevectors q are in the reciprocal axes of the conventional cell. After ≡ comes the shortest equivalent one."], "caution": "The crystal's structure or ground state is in some doubt; see the notes after the results.", "values": {"has_imaginary_modes": false, "highest_frequency_cm-1": 239, "optical_frequencies_at_gamma_cm-1": [60, 67, 73, 81, 82, 84, 84, 89, 90, 98, 98, 99, 100, 104, 109, 114, 121, 124, 126, 129, 131, 131, 133, 140, 143, 146, 148, 148, 155, 156, 159, 159, 167, 183, 188, 228, 231, 234, 234], "highest_longitudinal_frequency_at_gamma_cm-1": 239, "frequencies_at_zone_boundary_cm-1": {"q = (0, 1, 0)": [39, 39, 44, 44, 72, 72, 81, 81, 86, 86, 88, 88, 90, 90, 102, 102, 106, 106, 115, 115, 118, 118, 131, 131, 135, 135, 143, 143, 149, 149, 151, 151, 162, 162, 171, 171, 186, 186, 232, 232, 234, 234], "q = (1, 0, 0)": [46, 46, 53, 53, 69, 69, 71, 71, 80, 80, 91, 91, 100, 100, 102, 102, 107, 107, 116, 116, 121, 121, 133, 133, 136, 136, 144, 144, 153, 153, 153, 153, 156, 156, 159, 159, 187, 187, 232, 232, 235, 235], "q = (0, 0, 1) ≡ (1, 1, 0)": [50, 50, 59, 59, 63, 63, 70, 70, 82, 82, 92, 92, 103, 103, 104, 104, 106, 106, 114, 114, 126, 126, 129, 129, 136, 136, 141, 141, 148, 148, 152, 152, 158, 158, 161, 161, 187, 187, 231, 231, 236, 236], "q = (1/2, 1/2, 1/2)": [51, 56, 68, 71, 73, 75, 77, 79, 85, 88, 91, 94, 98, 99, 104, 105, 106, 109, 111, 114, 119, 124, 128, 132, 134, 136, 137, 143, 144, 146, 146, 153, 157, 157, 163, 164, 189, 191, 230, 231, 232, 236]}, "dispersion_cm-1": {"(ζ, 0, 0)": {"ζ = 0": [0, 0, 0, 60, 67, 73, 82, 83, 84, 84, 89, 90, 98, 98, 99, 100, 106, 109, 115, 121, 124, 129, 129, 131, 131, 140, 143, 146, 147, 149, 153, 155, 158, 159, 159, 167, 183, 188, 228, 231, 234, 239], "ζ = 1/2*": [25, 27, 44, 62, 67, 68, 72, 76, 82, 86, 88, 89, 97, 100, 101, 105, 109, 109, 115, 116, 122, 127, 128, 133, 136, 139, 141, 146, 149, 150, 152, 155, 157, 157, 159, 165, 185, 188, 229, 232, 233, 238], "ζ = 1": [46, 46, 53, 53, 69, 69, 71, 71, 80, 80, 91, 91, 100, 100, 102, 102, 107, 107, 116, 116, 121, 121, 133, 133, 136, 136, 144, 144, 153, 153, 153, 153, 156, 156, 159, 159, 187, 187, 232, 232, 235, 235]}, "(0, ζ, 0)": {"ζ = 0": [0, 0, 0, 60, 67, 73, 81, 82, 84, 87, 89, 90, 98, 98, 99, 100, 104, 111, 114, 121, 124, 126, 129, 131, 133, 134, 140, 143, 146, 148, 149, 156, 157, 159, 167, 181, 183, 188, 231, 233, 234, 234], "ζ = 1/2*": [21, 23, 38, 53, 60, 77, 81, 83, 84, 89, 89, 90, 96, 97, 98, 100, 102, 113, 114, 117, 119, 124, 127, 132, 134, 135, 141, 142, 148, 149, 151, 155, 160, 160, 166, 178, 184, 188, 231, 233, 234, 234], "ζ = 1": [39, 39, 44, 44, 72, 72, 81, 81, 86, 86, 88, 88, 90, 90, 102, 102, 106, 106, 115, 115, 118, 118, 131, 131, 135, 135, 143, 143, 149, 149, 151, 151, 162, 162, 171, 171, 186, 186, 232, 232, 234, 234]}, "(0, 0, ζ)": {"ζ = 0": [0, 0, 0, 60, 67, 73, 81, 82, 84, 85, 89, 90, 98, 99, 100, 102, 104, 109, 114, 121, 124, 126, 129, 131, 131, 133, 140, 143, 146, 148, 155, 155, 156, 159, 167, 179, 183, 190, 228, 231, 234, 236], "ζ = 1/2*": [51, 52, 68, 68, 76, 76, 77, 80, 84, 89, 90, 91, 97, 99, 101, 103, 111, 111, 114, 117, 121, 122, 126, 131, 134, 135, 138, 142, 147, 147, 150, 153, 155, 157, 160, 163, 189, 191, 230, 231, 233, 235], "ζ = 1": [50, 50, 59, 59, 63, 63, 70, 70, 82, 82, 92, 92, 103, 103, 104, 104, 106, 106, 114, 114, 126, 126, 129, 129, 136, 136, 141, 141, 148, 148, 152, 152, 158, 158, 161, 161, 187, 187, 231, 231, 236, 236]}}, "density_of_states": {"bin_width_cm-1": 20, "percent_of_modes": [0, 1, 5, 11, 16, 15, 15, 18, 5, 5, 0, 10]}, "mean_frequency_cm-1": 126, "mean_frequency_by_element_cm-1": {"Sr": 113, "As": 137}, "debye_temperature_of_the_mean_frequency_K": 243, "widest_gap_cm-1": 37, "branch_groups": [{"branches": 38, "range_cm-1": [0, 191], "kinetic_energy_percent": {"As": 53, "Sr": 47}}, {"branches": 4, "range_cm-1": [228, 239], "kinetic_energy_percent": {"As": 96}}], "zero_point_energy_meV_per_atom": 23.5, "vibrational_free_energy_meV_per_atom": {"50 K": 23, "100 K": 17, "200 K": -7, "298 K": -43, "600 K": -197, "1000 K": -462}, "vibrational_entropy_J_per_K_mol_atoms": {"50 K": 5.3, "100 K": 15.6, "200 K": 30.3, "298 K": 39.8, "600 K": 56.9, "1000 K": 69.6}, "isochoric_heat_capacity_J_per_K_mol_atoms": {"50 K": 10.4, "100 K": 18.8, "200 K": 23.1, "298 K": 24.1, "600 K": 24.7, "1000 K": 24.9}, "isochoric_specific_heat_at_298_K_J_per_g_K": 0.3, "mean_on_site_force_constant_N_per_m": {"Sr": 72, "As": 96}, "rms_displacement_along_one_axis_at_298_K_Å": {"Sr": 0.104, "As": 0.103}, "rms_displacement_along_one_axis_at_0_K_Å": {"Sr": 0.044, "As": 0.045}, "rms_displacement_by_axis_at_298_K_Å": {"Sr": {"a": 0.104, "b": 0.103, "c": 0.104}, "As": {"a": 0.107, "b": 0.101, "c": 0.1}}}, "structure": {"cell": {"a": 14.845, "b": 17.854, "c": 5.975}, "sites": [["Sr", "8a", 0, 0, 0], ["Sr", "16b", 0.002, 0.1672, 0.4745], ["As", "16b", 0.0859, 0.3299, 0.4811], ["As", "16b", 0.0859, 0.4978, 0.001]], "relaxed_in": "r²SCAN+rVV10", "starting_structure": "a measured one from the Crystallography Open Database"}, "ground_state": {"method": "r²SCAN+rVV10", "program": "dft", "energy_above_hull_meV_per_atom": 0, "magnetic_order": "none"}, "notes_on_the_results": {"notes": ["The zone's boundary is listed only where a wave doubles the cell. The softest mode there has 59% of its kinetic energy on As and 41% on Sr. As moves furthest.", "The remaining notes are on the crystal's structure and ground state.", "At its size, the gap in r²SCAN+rVV10 is typically 20 to 40% too narrow, by our tests, and can be under half the real one."]}, "run_times": {"this_property": ["r²SCAN+rVV10 single point, 98 runs: from 25 s (14 atoms, 192 k-points) to 3.2 min (28 atoms, 96 k-points) on 16 vCPUs, summing to 2.5 h.", "r²SCAN DFPT permittivity and Born charges with their ground state (14 atoms, 81 k-points, further k-points of its own for the field's response): 1.8 min on 16 vCPUs (AMD EPYC).", "phonopy, phonon spectrum and thermal properties from given force constants (14 atoms): 10 s on 4 vCPUs (Intel Xeon).", "phonopy, phonon density of states from given force constants (14 atoms): 5 s on 4 vCPUs (Intel Xeon).", "phonopy, phonon dispersion from given force constants (14 atoms): 1 s on 4 vCPUs (Intel Xeon).", "Together these used 41 vCPU-hours."]}}